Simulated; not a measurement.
{"formula": "Y3Mg3CuAuGa", "space_group": "P-6", "property": "optical response and colour of a metal", "method": {"name": "r²SCAN", "program": "dft", "known_error": "In our tests on 21 metals, its reflectance near 633 nm missed the measured one by 4 percentage points in the median, but by 19 to 28 in copper, TiN and AuAl₂, and in an earlier test by 38 in VN."}, "notes": ["The spectrum is that of independent particles, without local fields or spin–orbit coupling. The free electrons' damping isn't calculated, but taken as 0.1 eV. The transitions between bands are smeared by 0.1 eV, and their lifetimes, which would smooth peaks and dips, are left out.", "A reflectance is a flat surface's at normal incidence, and the colour is that of its mirror reflection in daylight. They and ε are means over polarisations. The film is free-standing and has that mean ε, and the sunlight is AM1.5G. The sphere is far smaller than the wavelength, and a value for a range is a mean over photon energy.", "The lowest plasmon is taken as the first energy at which ε₁ rises through zero with an ε₂ under 2, or under 5 if that zero is sharp. The strongest peak of energy loss can lie far higher. Over 8 eV ε₁ often grazes zero, so the plasmon can be many eV wide, and another zero could have counted. Its energy hasn't been tested against measurement."], "structure": {"cell": {"a": 7.614, "c": 3.985}, "sites": [["Y", "3j", 0.0059, 0.4142, 0], ["Mg", "3k", -0.0018, 0.758, 0.5], ["Cu", "1a", 0, 0, 0], ["Au", "1d", "1/3", "2/3", 0.5], ["Ga", "1f", "2/3", "1/3", 0.5]], "relaxed_in": "r²SCAN", "starting_structure": "a calculated one from the Open Quantum Materials Database"}, "values": {"unscreened_plasma_energy_of_free_electrons_eV": 3.5, "least_unscreened_plasma_energy_over_polarisations_eV": 2.19, "polarisation_of_plasmon_and_onset": "along c", "lowest_plasmon_eV": 12.38, "interband_onset_eV": null, "reflectance_percent": {"450 nm": 57, "550 nm": 66, "633 nm": 62, "650 nm": 61}, "permittivity_at_633_nm": {"ε1": -7.2, "ε2": 22}, "interband_ε2": {"0.5 eV": 45, "0.75 eV": 49, "1 eV": 38, "1.25 eV": 25, "1.5 eV": 24, "2 eV": 21, "3 eV": 8.1, "5 eV": 6.3}, "plasmonic_quality_−ε1/ε2_at_633_nm": 0.33, "colour_CIELAB": {"L*": 84, "a*": -5, "b*": 7, "C*": 9}, "sunlight_absorbed_by_an_opaque_piece_percent": 37, "daylight_through_a_10_nm_film_percent": 26, "width_of_hyperbolic_range_eV": 0.0, "absorption_of_a_small_sphere_in_water_um2_per_um3": {"400 to 700 nm": 22, "700 to 1350 nm": 5.3}, "mean_interband_ε2_from_800_to_2500_nm": 36}, "ground_state": {"method": "r²SCAN", "program": "dft", "energy_above_hull_meV_per_atom": 13, "magnetic_order": "none"}, "notes_on_the_results": {"notes": ["The free electrons' plasma energy is 3.50 eV (2.2 across c and 5.2 along c). The plasmon is given for light polarised along c, where the crystal conducts best. That polarisation's ε₁ first rises through zero at 3.95 eV, but with an ε₂ of 4.5 that is too damped to count as a plasmon. With such a loss a zero counts only if its width is under a fifth of its energy, and this one's width is 1.21 eV. The lowest zero that is sharp, or has little loss, is the plasmon at 12.38 eV. By axis, the lowest plasmons are: 3.82 eV (a zero at 0.46 eV is too damped) across c and none under 8 eV (a zero at 3.95 eV is too damped) along c.", "Up to 8 eV, the mean ε₂ of the transitions between bands has a local peak of 6.6 at 5.2 eV. For light polarised along c, the ε₂ of the transitions between bands is already over 1 at 0.3 eV, the lowest energy that is looked at, so no onset is given. A clear window, in which it stays under 1 just above the plasmon, is looked for only where the plasmon lies under 5 eV.", "At 633 nm, depending on the polarisation, it reflects 64% across c and 58% along c, a contrast of 6 points.", "Between 0.5 and 5 eV, a small sphere of it in water absorbs with its most prominent peak at 3.67 eV, where its cross-section for each volume is 77 μm² per μm³ and ε is −2.6 + 4.5i for the polarisation that absorbs most. The sphere's plasmon needs ε₁ near −3.5 and a small ε₂.", "From 4.73 eV to 5.14 eV, ε₁ is negative for one polarisation and positive for another, and that is the widest of several such stretches. But to count as hyperbolic it has to be larger in size than ε₂ in both, and no such range is 0.05 eV wide. Within that stretch it comes nearest at 4.88 eV, where ε is −1.0 + 6.3i across c and 0.85 + 6.0i along c."]}, "run_times": {"this_property": ["r²SCAN single point with independent-particle optics (9 atoms, 396 k-points, 131 bands, k·p interpolation between the k-points): 1.7 min on 4 vCPUs (AMD EPYC)."]}}